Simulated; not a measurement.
{"layers_of": "CH", "formula": "CH", "series": "Only the coverage changes.", "face": "Co(0001)", "about": "Part of a network of reactions for the thermal atomic layer deposition of Co on itself. The slab was cut from the crystal at rev-vdW-DF2's lattice (a = 2.478, c = 4.003 Å), and is 6.0 Å thick, with its lowest 50% of atoms held. It's a magnet in rev-vdW-DF2, with up to 1.7 μB on an atom, and the learned potentials that proposed its structures take no spin. In rev-vdW-DF2's tests of this slab with Cl, CO and an adatom, a finer k-mesh than the energies' moved an energy of adsorption by up to 0.02 eV (1.2%), a wider cell (where the site was the same) by 0.01 eV (0.7%), and more held layers by 0.02 eV (0.9%), where the percentages are of those energies' mean size. r²SCAN+rVV10 makes the clean slab a stronger magnet than rev-vdW-DF2 does (1.80 μB an atom against 1.67), and can stand apart on it: counted from CH₄ and H₂, it puts a C atom 0.67 eV higher, against at most 0.13 on the pure metals without spin.", "method": "Plane-wave PAW DFT in our DFT code. rev-vdW-DF2 made the structures and vibrations, from starts that learned potentials proposed, and r²SCAN+rVV10, optB88-vdW and RPBE are single points on those structures. optB88-vdW is close kin to rev-vdW-DF2, so their agreement shows little. RPBE has no dispersion, so it binds large fragments too weakly, to the slab and to each other. A star marks what is adsorbed. Energies are electronic, with no zero-point energy unless they say so. PET-MAD ran with D3 dispersion. The slab is Co64, with its lowest 32 atoms held, in a cell of 0.85 nm² by 22.5 Å, with a dipole correction. Its k-mesh is 2×2 shifted for structures and 3×3 shifted for energies, which are extrapolated from a Gaussian smearing of 0.2 eV. Each energy had a search for lower electronic states. rev-vdW-DF2's also tested for a magnet, and the other methods have spin only where it found one. Each layer is the lowest that was found with every copy whole and touching the slab, and with no atom of the slab over about 1.8 Å from its site. It has to repeat with the cell, so an order that doesn't fit is missed. Copies may not come within bonding distance, of about 1.25 single bonds, except by metal, Si or B atoms, or as bare P. Nothing here tests a layer against breaking up, or against a compound of the film.", "known_errors": ["Against 9 binding energies of H, O and small molecules on Ru, Rh and Ir, derived from measurements, the mean absolute error was 0.33 eV (29% of the mean size) in rev-vdW-DF2, 0.49 (43%) in r²SCAN+rVV10, 0.33 (29%) in optB88-vdW and 0.29 (25%) in RPBE. In rev-vdW-DF2, all of them were too strong. RPBE's error is mostly that of NH₃ and two alkanes, which it binds too weakly or not at all. In rev-vdW-DF2, 7 differences between them of over 0.2 eV (0.61 on average) were 25% off, and 100% had the right sign. So rev-vdW-DF2 missed our pass mark (0.2 eV and 25%, with differences under 50% off and 85% right in sign). Trends between faces are barely tested. No measured case had a halogen, a precursor or a large ligand, or was on Mo or a compound.", "Against the 7 densest layers seen in vacuum on Ru and Rh, the mean absolute error was 0.10 of a layer (17% of the mean size) in rev-vdW-DF2, 0.14 (23%) in r²SCAN+rVV10, 0.10 (17%) in optB88-vdW and 0.08 (14%) in RPBE. Ours end where one more molecule binds by under 30 kT, partly at assumed temperatures, and Cl's and Br's were 56% and 31% too dense in rev-vdW-DF2, though slow sticking may limit the measured ones. Against 2 measured falls of binding with coverage on Ru, the mean absolute error was 0.18 eV (41% of the mean size) in rev-vdW-DF2, 0.15 (34%) in r²SCAN+rVV10, 0.18 (40%) in optB88-vdW and 0.07 (16%) in RPBE. So rev-vdW-DF2 met our pass mark (20% in the layers, and 0.2 eV and 50% in the falls). No measured case was of a large ligand, or on Mo or a compound.", "For 42 random fragments and faces, a search twice as long from another seed differed by 0.010 eV a copy on average over 216 counts (4% of their mean change with coverage), and 0.24 at worst, where no atom of the slab had moved by over 0.8 Å. Where one had, it was 0.037 eV a copy on average over 69 counts (11% of their mean change with coverage), and 0.23 at worst.", "In 54 random cases with no spin in the narrower cells, VASP's r²SCAN+rVV10 gave the changes in a copy's mean energy with coverage within 0.011 eV of this program's on average (2.4% of their mean size), and 0.05 eV at worst."], "search": "At each count the learned potential PET-MAD began 64 to 96 relaxations, of ordered and random arrangements and of changes to the lowest. Another learned potential also ranked the lowest, with short anneals. DFT relaxed up to 4 of each count, and a lower one may exist.", "reaction": "CH4(g) → CH* + 1.5 H2(g)", "how_to_read": "A further copy's energy is the mean for those added since the row before. Structures have z from the clean slab's highest atom. Distances between copies leave out H. Only the last listed copy vibrates, with everything else still, and it needn't be a typical one.", "clean_face_in_rev-vdW-DF2": {"sides_Å": [[9.91, 0.0], [-4.96, 8.58]], "repeats_of_its_smallest_cell": 16, "work_function_eV": 5.21, "highest_atoms_Å": "Co 0.00 1.43 -1.94; Co -1.24 3.57 -1.94; Co -2.48 5.72 -1.94; Co -3.72 7.87 -1.94; Co 2.48 1.43 -1.94; Co 1.24 3.57 -1.94; Co 0.00 5.72 -1.94; Co -1.24 7.87 -1.94; Co 4.96 1.43 -1.94; Co 3.72 3.57 -1.94; Co 2.48 5.72 -1.94; Co 1.24 7.87 -1.94; Co 7.44 1.43 -1.94; Co 6.20 3.58 -1.94; Co 4.96 5.72 -1.94; Co 3.72 7.87 -1.94; Co 1.24 0.71 0.00; Co 0.00 2.86 0.00; Co -1.24 5.01 0.00; Co -2.48 7.15 0.00; Co 3.72 0.72 0.00; Co 2.47 2.86 0.00; Co 1.24 5.01 0.00; Co 0.00 7.15 0.00; Co 6.19 0.71 0.00; Co 4.95 2.86 0.00; Co 3.72 5.01 0.00; Co 2.48 7.15 0.00; Co 8.67 0.71 0.00; Co 7.43 2.86 0.00; Co 6.19 5.01 0.00; Co 4.95 7.15 0.00"}, "layers": [{"copies": 1, "per_nm²": 1.2, "each_further_copy_eV": {"rev-vdW-DF2": 1.01, "r²SCAN+rVV10": 1.47, "optB88-vdW": 1.05, "RPBE": 1.51, "range": "0.50 eV, 40% of their mean size (0.46 eV without RPBE)", "signs": "agree"}, "in_rev-vdW-DF2": {"copies_by_their_bonds": {"C to 3 Co": 1}, "bonds_to_the_slab_Å": {"C–Co": "1.86"}, "mean_bader_charge_e": -0.51, "work_function_eV": 5.04, "moment_of_the_cell_μB": {"clean": 106.89, "with_it": 104.99}, "largest_move_of_a_slab_atom_Å": 0.07, "the_last_copy's_wavenumbers_cm-1": "384 392 583 637 641 2967", "structure_Å": "C -1.24 3.58 1.18; H -1.25 3.58 2.29"}}, {"copies": 4, "per_nm²": 4.7, "each_further_copy_eV": {"rev-vdW-DF2": 0.96, "r²SCAN+rVV10": 1.39, "optB88-vdW": 1.01, "RPBE": 1.48, "range": "0.52 eV, 43% of their mean size (0.43 eV without RPBE)", "signs": "agree"}, "mean_of_all_copies_eV": {"rev-vdW-DF2": 0.97, "r²SCAN+rVV10": 1.41, "optB88-vdW": 1.02, "RPBE": 1.49}, "in_rev-vdW-DF2": {"copies_by_their_bonds": {"C to 3 Co": 4}, "bonds_to_the_slab_Å": {"C–Co": "1.85 to 1.87"}, "to_the_nearest_other_copy_Å": "2.88", "mean_bader_charge_e": -0.48, "work_function_eV": 4.61, "moment_of_the_cell_μB": {"clean": 106.89, "with_it": 99.05}, "largest_move_of_a_slab_atom_Å": 0.11, "the_last_copy's_wavenumbers_cm-1": "381 406 602 657 722 2964", "structure_Å": "C 0.00 4.29 1.33; H 0.00 4.29 2.43; C -2.50 5.73 1.20; H -2.59 5.79 2.30; C 0.00 1.41 1.20; H 0.00 1.31 2.30; C 2.50 5.73 1.20; H 2.58 5.78 2.30"}}, {"copies": 6, "per_nm²": 7.1, "each_further_copy_eV": {"rev-vdW-DF2": 0.97, "r²SCAN+rVV10": 1.4, "optB88-vdW": 1.01, "RPBE": 1.49, "range": "0.52 eV, 43% of their mean size (0.43 eV without RPBE)", "signs": "agree"}, "mean_of_all_copies_eV": {"rev-vdW-DF2": 0.97, "r²SCAN+rVV10": 1.41, "optB88-vdW": 1.01, "RPBE": 1.49}, "in_rev-vdW-DF2": {"copies_by_their_bonds": {"C to 3 Co": 6}, "bonds_to_the_slab_Å": {"C–Co": "1.85 to 1.87"}, "to_the_nearest_other_copy_Å": "2.87 to 2.90", "mean_bader_charge_e": -0.47, "work_function_eV": 4.38, "moment_of_the_cell_μB": {"clean": 106.89, "with_it": 95.31}, "largest_move_of_a_slab_atom_Å": 0.1, "the_last_copy's_wavenumbers_cm-1": "378 400 603 655 715 2966", "structure_Å": "C 6.20 3.61 1.23; H 6.20 3.71 2.33; C -1.23 7.84 1.19; H -1.22 7.74 2.29; C 3.72 2.16 1.32; H 3.72 2.15 2.42; C 1.24 3.61 1.23; H 1.24 3.71 2.33; C -1.24 2.16 1.32; H -1.24 2.15 2.42; C 3.73 7.84 1.19; H 3.73 7.74 2.29"}}, {"copies": 8, "per_nm²": 9.4, "each_further_copy_eV": {"rev-vdW-DF2": 0.97, "r²SCAN+rVV10": 1.27, "optB88-vdW": 1.02, "RPBE": 1.5, "range": "0.53 eV, 45% of their mean size (0.30 eV without RPBE)", "signs": "agree"}, "mean_of_all_copies_eV": {"rev-vdW-DF2": 0.97, "r²SCAN+rVV10": 1.37, "optB88-vdW": 1.01, "RPBE": 1.49}, "in_rev-vdW-DF2": {"copies_by_their_bonds": {"C to 3 Co": 8}, "bonds_to_the_slab_Å": {"C–Co": "1.86 to 1.87"}, "to_the_nearest_other_copy_Å": "2.85", "mean_bader_charge_e": -0.45, "work_function_eV": 4.22, "moment_of_the_cell_μB": {"clean": 106.89, "with_it": 91.45}, "largest_move_of_a_slab_atom_Å": 0.09, "the_last_copy's_wavenumbers_cm-1": "370 373 673 772 773 2972", "structure_Å": "C 6.21 3.57 1.27; H 6.21 3.57 2.37; C -1.23 7.86 1.27; H -1.23 7.86 2.37; C 3.72 2.14 1.31; H 3.72 2.14 2.41; C 1.25 3.57 1.27; H 1.25 3.57 2.37; C 8.67 2.15 1.31; H 8.68 2.15 2.41; C 3.73 7.86 1.27; H 3.72 7.86 2.37; C 6.20 6.44 1.31; H 6.20 6.44 2.41; C 1.24 6.44 1.31; H 1.24 6.44 2.41"}}, {"copies": 9, "per_nm²": 10.6, "each_further_copy_eV": {"rev-vdW-DF2": 1.66, "r²SCAN+rVV10": 2.28, "optB88-vdW": 1.75, "RPBE": 2.37, "range": "0.71 eV, 35% of their mean size (0.62 eV without RPBE)", "signs": "agree"}, "mean_of_all_copies_eV": {"rev-vdW-DF2": 1.05, "r²SCAN+rVV10": 1.47, "optB88-vdW": 1.1, "RPBE": 1.59}, "in_rev-vdW-DF2": {"copies_by_their_bonds": {"C to 3 Co": 9}, "bonds_to_the_slab_Å": {"C–Co": "1.83 to 1.91"}, "to_the_nearest_other_copy_Å": "2.55 to 2.84", "mean_bader_charge_e": -0.42, "work_function_eV": 4.08, "moment_of_the_cell_μB": {"clean": 106.89, "with_it": 89.41}, "largest_move_of_a_slab_atom_Å": 0.21, "the_last_copy's_wavenumbers_cm-1": "370 460 656 764 820 2963", "structure_Å": "C 2.38 1.42 1.25; H 2.19 1.35 2.33; C 3.73 7.87 1.24; H 3.72 7.87 2.34; C 1.18 3.67 1.26; H 1.15 3.65 2.37; C 1.28 6.45 1.28; H 1.28 6.45 2.38; C -1.23 7.67 1.27; H -1.23 7.62 2.37; C 8.68 2.12 1.30; H 8.68 2.11 2.40; C 5.06 1.41 1.25; H 5.26 1.35 2.33; C -3.75 6.45 1.28; H -3.75 6.45 2.39; C 6.27 3.67 1.26; H 6.30 3.65 2.37"}}, {"copies": 10, "per_nm²": 11.8, "each_further_copy_eV": {"rev-vdW-DF2": 1.33, "r²SCAN+rVV10": 1.68, "optB88-vdW": 1.39, "RPBE": 1.95, "range": "0.62 eV, 39% of their mean size (0.35 eV without RPBE)", "signs": "agree"}, "mean_of_all_copies_eV": {"rev-vdW-DF2": 1.08, "r²SCAN+rVV10": 1.5, "optB88-vdW": 1.13, "RPBE": 1.62}, "in_rev-vdW-DF2": {"copies_by_their_bonds": {"C to 3 Co": 10}, "bonds_to_the_slab_Å": {"C–Co": "1.83 to 1.92"}, "to_the_nearest_other_copy_Å": "2.66 to 2.81", "mean_bader_charge_e": -0.41, "work_function_eV": 3.98, "moment_of_the_cell_μB": {"clean": 106.89, "with_it": 88.01}, "largest_move_of_a_slab_atom_Å": 0.23, "the_last_copy's_wavenumbers_cm-1": "451 470 606 727 825 2959", "structure_Å": "C 2.36 1.36 1.28; H 2.19 1.26 2.37; C 3.72 7.87 1.23; H 3.72 7.87 2.33; C 1.06 3.68 1.27; H 1.01 3.71 2.37; C 1.29 6.46 1.28; H 1.30 6.46 2.38; C -1.23 7.65 1.28; H -1.23 7.59 2.38; C 8.68 2.10 1.28; H 8.68 2.09 2.38; C 5.09 1.36 1.28; H 5.26 1.26 2.37; C -3.76 6.46 1.28; H -3.76 6.47 2.38; C 6.39 3.68 1.28; H 6.44 3.71 2.38; C 3.72 3.72 1.28; H 3.72 3.91 2.37"}}, {"copies": 12, "per_nm²": 14.1, "each_further_copy_eV": {"rev-vdW-DF2": 1.58, "r²SCAN+rVV10": 2.1, "optB88-vdW": 1.69, "RPBE": 2.28, "range": "0.70 eV, 37% of their mean size (0.52 eV without RPBE)", "signs": "agree"}, "mean_of_all_copies_eV": {"rev-vdW-DF2": 1.16, "r²SCAN+rVV10": 1.6, "optB88-vdW": 1.22, "RPBE": 1.73}, "in_rev-vdW-DF2": {"copies_by_their_bonds": {"C to 3 Co": 12}, "bonds_to_the_slab_Å": {"C–Co": "1.82 to 1.91"}, "to_the_nearest_other_copy_Å": "2.40 to 2.66", "mean_bader_charge_e": -0.38, "work_function_eV": 3.79, "moment_of_the_cell_μB": {"clean": 106.89, "with_it": 84.41}, "largest_move_of_a_slab_atom_Å": 0.24, "the_last_copy's_wavenumbers_cm-1": "432 500 618 708 880 2956", "structure_Å": "C 0.18 1.46 1.25; H 0.19 1.45 2.35; C 0.13 8.50 1.30; H 0.18 8.46 2.40; C 2.43 4.37 1.28; H 2.43 4.41 2.38; C -2.60 8.51 1.29; H -2.67 8.49 2.39; C 0.17 5.82 1.23; H 0.22 5.84 2.33; C -2.46 5.84 1.27; H -2.47 5.89 2.37; C 6.10 3.53 1.28; H 6.06 3.51 2.38; C 3.76 2.21 1.33; H 3.79 2.28 2.43; C -1.14 3.58 1.27; H -1.11 3.55 2.37; C 4.87 5.71 1.27; H 4.82 5.71 2.37; C 7.36 1.36 1.28; H 7.32 1.33 2.38; C 3.67 7.79 1.24; H 3.54 7.69 2.33"}}, {"copies": 14, "per_nm²": 16.5, "each_further_copy_eV": {"rev-vdW-DF2": 2.0, "r²SCAN+rVV10": 2.03, "optB88-vdW": 2.18, "RPBE": 2.73, "range": "0.73 eV, 33% of their mean size (0.18 eV without RPBE)", "signs": "agree"}, "mean_of_all_copies_eV": {"rev-vdW-DF2": 1.28, "r²SCAN+rVV10": 1.66, "optB88-vdW": 1.36, "RPBE": 1.88}, "in_rev-vdW-DF2": {"copies_by_their_bonds": {"C to 3 Co": 14}, "bonds_to_the_slab_Å": {"C–Co": "1.82 to 1.86"}, "to_the_nearest_other_copy_Å": "2.37 to 2.71", "mean_bader_charge_e": -0.35, "work_function_eV": 3.55, "moment_of_the_cell_μB": {"clean": 106.89, "with_it": 84.9}, "largest_move_of_a_slab_atom_Å": 0.16, "the_last_copy's_wavenumbers_cm-1": "520 528 670 886 903 2962", "structure_Å": "C -1.29 3.51 1.27; H -1.32 3.50 2.37; C 4.92 5.80 1.27; H 4.92 5.83 2.37; C 0.03 5.80 1.27; H 0.03 5.83 2.37; C -3.80 7.86 1.27; H -3.83 7.84 2.37; C 5.09 1.35 1.25; H 5.13 1.33 2.35; C 2.48 5.88 1.25; H 2.48 5.93 2.35; C 2.48 8.59 1.25; H 2.48 8.59 2.35; C 2.48 1.41 1.27; H 2.48 1.39 2.37; C -2.48 5.72 1.31; H -2.48 5.72 2.41; C -0.14 1.35 1.25; H -0.18 1.33 2.35; C 6.25 3.51 1.27; H 6.27 3.49 2.37; C -1.16 7.86 1.27; H -1.13 7.85 2.37; C 1.22 3.59 1.27; H 1.20 3.60 2.37; C 3.73 3.59 1.27; H 3.75 3.60 2.37"}}, {"copies": 16, "per_nm²": 18.8, "each_further_copy_eV": {"rev-vdW-DF2": 2.05, "r²SCAN+rVV10": 2.06, "optB88-vdW": 2.23, "RPBE": 2.76, "range": "0.71 eV, 31% of their mean size (0.18 eV without RPBE)", "signs": "agree"}, "mean_of_all_copies_eV": {"rev-vdW-DF2": 1.38, "r²SCAN+rVV10": 1.71, "optB88-vdW": 1.47, "RPBE": 1.99}, "in_rev-vdW-DF2": {"copies_by_their_bonds": {"C to 3 Co": 16}, "bonds_to_the_slab_Å": {"C–Co": "1.84"}, "to_the_nearest_other_copy_Å": "2.48", "mean_bader_charge_e": -0.33, "work_function_eV": 3.35, "moment_of_the_cell_μB": {"clean": 106.89, "with_it": 87.13}, "largest_move_of_a_slab_atom_Å": 0.1, "the_last_copy's_wavenumbers_cm-1": "544 546 683 920 922 2964", "structure_Å": "C 2.48 1.43 1.26; H 2.48 1.43 2.37; C 3.72 3.58 1.26; H 3.71 3.58 2.37; C 4.95 5.72 1.26; H 4.95 5.72 2.37; C -3.72 7.87 1.26; H -3.72 7.87 2.37; C 1.24 7.87 1.26; H 1.24 7.87 2.37; C 7.43 1.43 1.26; H 7.43 1.43 2.37; C -1.24 3.58 1.26; H -1.24 3.58 2.37; C 0.00 5.72 1.26; H 0.00 5.72 2.37; C 4.95 1.43 1.26; H 4.95 1.43 2.37; C 6.19 3.58 1.26; H 6.19 3.58 2.37; C -2.48 5.72 1.26; H -2.48 5.72 2.37; C -1.24 7.87 1.26; H -1.24 7.87 2.37; C 3.72 7.87 1.26; H 3.71 7.87 2.37; C 0.00 1.43 1.26; H 0.00 1.43 2.37; C 1.24 3.58 1.26; H 1.24 3.58 2.37; C 2.48 5.72 1.26; H 2.48 5.72 2.37"}}], "denser_layers": "With 17 copies PET-MAD's relaxations left no such layer: two copies came within bonding distance (32 starts). DFT didn't try that count. So the last row is where the search ended, and a real layer may saturate before or after it.", "whether_the_methods_agree_on_further_copies": {"margin_eV": 0.05, "on_each_member's_sign": {"agree": 9, "disagree": 0}, "on_each_pair's_order": {"agree": 25, "disagree": 3, "too_close_to_tell": 8}}, "doubts": ["Some of these results are doubtful; see the notes after them."], "notes_on_the_results": {"doubts": ["The layer of 4 changes the cell's moment by -7.8 μB in rev-vdW-DF2, but by -4.7 in r²SCAN+rVV10, so their magnetic states may differ.", "The layer of 6 changes the cell's moment by -11.6 μB in rev-vdW-DF2, but by -7.0 in r²SCAN+rVV10, so their magnetic states may differ.", "The layer of 8 changes the cell's moment by -15.4 μB in rev-vdW-DF2, but by -7.4 in r²SCAN+rVV10, so their magnetic states may differ.", "The layer of 8 had the program's warning on its electronic state: unconfirmed state.", "The layer of 9 changes the cell's moment by -17.5 μB in rev-vdW-DF2, but by -10.5 in r²SCAN+rVV10, so their magnetic states may differ.", "The layer of 10 changes the cell's moment by -18.9 μB in rev-vdW-DF2, but by -12.5 in r²SCAN+rVV10, so their magnetic states may differ.", "The layer of 10 had the program's warning on its electronic state: unconfirmed state.", "The layer of 12 changes the cell's moment by -22.5 μB in rev-vdW-DF2, but by -16.9 in r²SCAN+rVV10, so their magnetic states may differ.", "The layer of 14 changes the cell's moment by -22.0 μB in rev-vdW-DF2, but by -16.3 in r²SCAN+rVV10, so their magnetic states may differ."]}, "run_times": ["a search for a fragment's layers with the learned potential PET-MAD (104 atoms): 1,277 s on 16 vCPUs (Intel Xeon).", "anneals by molecular dynamics, and relaxations with a learned potential, and not DFT, 9 runs (66 to 96 atoms): 91 to 161 s each on one shared H100.", "relaxations with a learned potential, and not DFT, 9 runs (66 to 96 atoms): 1 s each on one shared H100.", "rev-vdW-DF2 relaxation of a slab in our DFT code, 34 runs (64 to 96 atoms): 77 to 398 s each on 16 vCPUs (AMD EPYC, Intel Xeon).", "rev-vdW-DF2 single point on a slab in our DFT code, with a search for lower electronic states, 11 runs (64 to 96 atoms): 128 to 609 s each on 16 vCPUs (AMD EPYC, Intel Xeon).", "r²SCAN+rVV10 single point on a slab in our DFT code, with a search for lower electronic states, 10 runs (64 to 96 atoms): 241 to 1,366 s each on 16 vCPUs (AMD EPYC, Intel Xeon).", "optB88-vdW single point on a slab in our DFT code, with a search for lower electronic states, 10 runs (64 to 96 atoms): 156 to 1,010 s each on 16 vCPUs (AMD EPYC, Intel Xeon).", "RPBE single point on a slab in our DFT code, with a search for lower electronic states, 10 runs (64 to 96 atoms): 124 to 451 s each on 16 vCPUs (AMD EPYC, Intel Xeon).", "rev-vdW-DF2 force constants of an adsorbate by finite differences in our DFT code, 9 runs (66 to 96 atoms): 178 to 658 s each on 16 vCPUs (AMD EPYC, Intel Xeon)."]}